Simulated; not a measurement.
{"step": "Al(CH3CH(CH2)CH3)3Br* → Al(CH3CH(CH2)CH3)2Br* + CH3CH(CH2)CH3*", "abbreviations": {"CH3CH(CH2)CH3": "isobutyl, C4H9"}, "face": "Al₃Ti(110)", "about": "Part of a network of reactions for the thermal atomic layer deposition of Al3Ti on itself. The slab was cut from the crystal at rev-vdW-DF2's lattice (a = 3.833, c = 8.610 Å), and is 8.1 Å thick, with its lowest 57% of atoms held and Al outermost. In rev-vdW-DF2 it had the lowest surface energy of 23 endings of 9 low-index faces that aren't polar, each in its smallest cell, at chemical potentials midway between those of the film's equilibria with its two neighbouring solids. In rev-vdW-DF2's tests of this slab with Cl, CO and an adatom, a finer k-mesh than the energies' moved an energy of adsorption by up to 0.03 eV (1.9%), a wider cell (where the site was the same) by 0.007 eV (0.5%), and more held layers by 0.07 eV (4.5%), where the percentages are of those energies' mean size.", "method": "Plane-wave PAW DFT in our DFT code. rev-vdW-DF2 made the structures and vibrations, from starts that learned potentials proposed, and r²SCAN+rVV10, optB88-vdW and RPBE are single points on those structures. optB88-vdW is close kin to rev-vdW-DF2, so their agreement shows little, and RPBE has no dispersion, so it binds large fragments too weakly. A star marks what is adsorbed. Each fragment is alone in its cell on a clean face, where a film that grows is crowded and rough. Energies are electronic, with no zero-point energy unless they say so. The slab is Al88Ti24, with its lowest 64 atoms held, in a cell of 1.87 nm² by 27.5 Å, with a dipole correction. Its k-mesh is 2×2 shifted for structures and 2×2 shifted for energies, which are extrapolated from a Gaussian smearing of 0.2 eV. Each energy had a search for lower electronic states. rev-vdW-DF2's also tested for a magnet, and the other methods have spin only where it found one. Wavenumbers are with the slab held still, so by the reduced mass the stretch of a bond to one of its atoms is too low, by up to about half where that atom is much the lighter. Reactants and products are each at their lowest found, and apart, from runs that aren't among those timed here. Atoms count as bonded within 1.22 times the sum of their covalent radii plus 0.1 Å, and hollows of different stacking aren't told apart.", "search": "The learned potential PET-MAD began 18 scans and 40 guesses with the bonds half made, and refined the lowest, which it also tried at 24 other places. Another learned potential climbed from 32 copies of the lowest tops. DFT tried 4 of the lowest paths, and a lower one may exist. Moves between sites and conformers are taken to be faster than the step. One calculator jumped between all these structures, which is the likely cause of any warning on its trajectory's energy.", "known_errors": ["Against 15 barriers of small molecules on Ru, Rh, Ir and NiAl, derived from measurements (three are those of functionals that match molecular beams, one of them RPBE), the mean absolute error was 0.41 eV (46% of the mean size) in rev-vdW-DF2, 0.50 (55%) in r²SCAN+rVV10, 0.35 (39%) in optB88-vdW and 0.16 (18%) in RPBE. On average rev-vdW-DF2 put the 7 from the gas 0.56 eV (77%) too low, the 5 splittings on the surface 0.29 eV (31%) too low and the 3 recombinations 0.28 eV (22%) too high. In rev-vdW-DF2, 29 differences between them of over 0.2 eV (0.87 on average) were 58% off, and 86% had the right sign. So rev-vdW-DF2 missed our pass mark (0.2 eV and 25%, with differences under 50% off and 85% right in sign). RPBE met it. Trends between faces are barely tested. No measured case had a halogen, a precursor or a large ligand, or was on Mo or a silicide.", "In all 26 whole reactions that were checked against tabulated enthalpies (of metal halides, carbonyls and RuO₄), all four methods put the way from the gaseous precursor to the film too far uphill, by a mean 1.6 to 1.9 eV a molecule (47% to 57% of the mean size). Their spread doesn't show this error, and how it's shared among the steps is unknown.", "A random 162 steps were searched again on PET-MAD alone, about three times as hard and from another seed. In rev-vdW-DF2 its top was over 0.1 eV lower (about 14% of a typical barrier) in 24, and that much higher in 11. Only 10 of the lower ones were converged saddles that lead to the products, and those were at most 0.5 eV lower.", "As a test of the program alone, VASP made r²SCAN+rVV10 single points on the same structures for 1099 steps of smaller fragments without spin. Its barriers differed from our DFT code's by a mean 0.004 eV (0.6% of their mean size), and by at most 0.03."], "outcome": "On the lowest proposed path DFT couldn't converge this step's saddle, so the barrier is only an estimate, which may be too high or too low. The top is no stationary point: DFT relaxed it with its reacting coordinates held where PET-MAD's path was highest, and with springs on any other bond within the adsorbate that was about to part. Its distances from the slab were held too, as a first relaxation slid away from that point or was otherwise unsound. ", "reaction_energy_eV": {"rev-vdW-DF2": -0.3, "r²SCAN+rVV10": -0.39, "optB88-vdW": -0.13, "RPBE": -0.22, "range": "0.26 eV, 100% of their mean size (0.26 eV without RPBE)", "signs": "agree"}, "in_rev-vdW-DF2": {"apart": {"Al(CH3CH(CH2)CH3)3Br*": "Br to 1 Al", "Al(CH3CH(CH2)CH3)2Br*": "Al to 3 Al and 1 Ti; Br to 1 Al; C to 1 Al", "CH3CH(CH2)CH3*": "C to 1 Al"}, "at_the_top": {"bonds_to_the_slab_Å": {"Br2–Al(s)": [2.89], "C3–Al(s)": [2.06]}, "own_bonds_Å": {"Al1–Br2": 2.38, "C3–C6": 1.54, "C6–C8": 1.53, "C6–C12": 1.53, "Al1–C16": 1.97, "C16–C19": 1.55, "C19–C21": 1.53, "C19–C25": 1.53, "Al1–C29": 1.97, "C29–C32": 1.54, "C32–C34": 1.53, "C32–C38": 1.53}, "bader_charge_e": -0.88, "bader_charges_e": {"Al1": 2.16, "Br2": -0.81, "C3": -0.63, "C6": 0.08, "C8": 0.01, "C12": 0.01, "C16": -0.7, "C19": 0.08, "C21": 0.01, "C25": 0.01, "C29": -0.69, "C32": 0.1, "C34": 0.02, "C38": 0.01}, "work_function_eV": {"clean": 4.31, "with_it": 3.94}, "largest_move_of_a_slab_atom_Å": 0.26}}, "notes": ["Whatever has over nine atoms other than H is in a wider cell than the rest. Each energy is taken against its own cell's clean slab."], "run_times": ["a search for a fragment's poses with the learned potential PET-MAD (153 atoms): 748 s on 16 vCPUs (AMD EPYC).", "a search for a step's saddles with the learned potential PET-MAD (153 atoms): 2,935 s on 16 vCPUs (AMD EPYC).", "rev-vdW-DF2 search for a saddle and its ends in our DFT code, with the learned potential PET-MAD choosing the steps, 3 runs (153 atoms): 367 to 6,743 s each on 16 vCPUs (AMD EPYC, Intel Xeon).", "rev-vdW-DF2 relaxation of a slab in our DFT code (112 atoms): 39 s on 16 vCPUs (AMD EPYC).", "rev-vdW-DF2 single point on a slab in our DFT code, with a search for lower electronic states, 3 runs (112 to 153 atoms): 21 to 605 s each on 16 vCPUs (AMD EPYC, Intel Xeon).", "r²SCAN+rVV10 single point on a slab in our DFT code, with a search for lower electronic states, 2 runs (112 to 153 atoms): 121 to 163 s each on 16 vCPUs (AMD EPYC).", "optB88-vdW single point on a slab in our DFT code, with a search for lower electronic states, 2 runs (112 to 153 atoms): 41 to 150 s each on 16 vCPUs (AMD EPYC, Intel Xeon).", "RPBE single point on a slab in our DFT code, with a search for lower electronic states, 2 runs (112 to 153 atoms): 27 to 30 s each on 16 vCPUs (AMD EPYC).", "searches for saddles and their ends with a learned potential, and not DFT (153 atoms): 31 s on one shared H100.", "rev-vdW-DF2 relaxation of a held top in our DFT code, with the learned potential PET-MAD choosing the steps (153 atoms): 165 s on 16 vCPUs (Intel Xeon).", "rev-vdW-DF2 force constants of an adsorbate by finite differences in our DFT code, 7 runs (153 atoms): 698 to 1,273 s each on 16 vCPUs (AMD EPYC, Intel Xeon)."]}